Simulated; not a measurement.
{"material": "amorphous Ti₈₄Pb₈W₈ oxide", "nominal_atomic_percent": {"O": 66.67, "Pb": 2.67, "Ti": 28.0, "W": 2.67}, "how_its_cells_were_made": "The learned potential PET-MAD-S 1.6 cooled 6 melts of about 100 atoms (starting temperature 2800 to 3400 K) at 63 to 75 K/ps, with its pressure corrected to DFT's, to 45% of their starting temperature, and then to 300 K in a few ps. VASP, in r²SCAN+rVV10 without spin, then relaxed each glass's atoms and volume at 0 K. Springs kept the hot anions from pairing. So fast a quench leaves more disorder than a real glass has, and the composition may really crystallise or unmix.", "cells": 6, "density": {"method": "The volume that VASP's r²SCAN+rVV10 gave after the learned potential's quench.", "known_error": "It was 4% from the measured density (root mean square) in 45 oxide glasses and dense films.", "g_per_cm3": 4.77}, "thermal_conductivity": {"method": "Calculated by the harmonic theory of Allen and Feldman, in r²SCAN+rVV10 without spin, by our plane-wave PAW DFT code. That relaxed each cell's atoms again at its volume, to 0.003 eV/Å, and found its force constants by perturbation theory, at 500 eV and Γ. They were interpolated to 4×4×4 wavevectors, with the long-ranged forces of the Born charges. A mode's diffusivity sums its couplings to the others by the heat flux, and we gave that sum's delta function a Gaussian's standard deviation of 1.1 to 1.2 meV, which is four spacings of the lower half of the modes. The modes have Bose–Einstein statistics, and the structure is frozen at every temperature. Anharmonicity, the long free paths of sound waves, any electrons' heat and a film's interfaces are left out.", "known_error": "It usually reads low, and it failed its check on films. For about 55 bulk oxide glasses at room temperature, it gave a median 0.8 of the measured value, and 0.65 to 1.1 for eight in ten. About a quarter of those were measured as diffusivities, which we multiplied by our own heat capacities. For 19 oxide and nitride films the median was 0.8 too, but that range was 0.5 to 1.6, and it predicted the changes between one laboratory's films no better than assuming none. In–Zn and In–Ga–Zn oxides read 0.45 to 0.75, and no oxide of Hf or Zr could be checked. Other temperatures are nearly unchecked, and the cold values can be much lower still, as Si₃N₄'s was at 100 K.", "numerical_tests": "In tests on three to fourteen oxide cells each, other k-points, a higher cutoff or HSE06 moved the value at 300 K by under 2%. Twice the atoms moved Al₂O₃'s by 2%, and SiO₂'s by −1 ± 8%. VASP's force constants, with our own sum, agreed within 3% in two cells.", "cautions": ["Some of these results are doubtful; see the notes after them."], "at_300_k_w_per_m_k": 0.983, "its_standard_error_over_the_cells": 0.03, "by_cell_at_300_k_w_per_m_k": {"1": 0.897, "2": 0.985, "3": 1.01, "4": 1.07, "5": 0.926, "6": 1.01}, "thermal_diffusivity_at_300_k_mm2_per_s": 0.388, "by_temperature_w_per_m_k": {"100 K": 0.442, "150 K": 0.646, "200 K": 0.796, "250 K": 0.904, "300 K": 0.983, "400 K": 1.08, "500 K": 1.14, "600 K": 1.17}, "notes_on_the_results": {"cautions": ["In cell 5, some interpolated modes away from Γ are imaginary, and are left out."]}}, "minimum_thermal_conductivity": {"method": "Cahill and Pohl's formula, for comparison, with the speeds of sound from Voigt's averages of VASP's r²SCAN+rVV10 elastic constants. For those a learned potential proposed how the ions follow a strain.", "known_error": "For about 75 oxides and nitrides, the value at 300 K was a median 1.0 times the measured one, and 0.7 to 1.6 for eight in ten. Such cells' Young's moduli average about a fifth under the measured ones, so the speeds are probably a tenth low.", "longitudinal_and_transverse_speeds_km_per_s": [5.36, 2.82], "at_300_k_w_per_m_k": 1.0, "at_high_temperature_w_per_m_k": 1.2}, "thermodynamics": {"method": "Our harmonic sums over the same r²SCAN+rVV10 modes of our DFT code, at constant volume.", "known_error": "They weren't checked against measurements. They leave out anharmonicity, expansion, the glass transition and the configurational entropy.", "heat_capacity_j_per_g_k": {"100 K": 0.204, "150 K": 0.319, "200 K": 0.41, "250 K": 0.48, "300 K": 0.531, "400 K": 0.598, "500 K": 0.637, "600 K": 0.661}, "vibrational_entropy_at_300_k_j_per_k_and_mole_of_atoms": 18.5, "zero_point_energy_mev_per_atom": 72.9}, "vibrations": {"method": "Our sums over the same harmonic r²SCAN+rVV10 modes and Allen–Feldman diffusivities of our DFT code, with the cells pooled. A participation ratio is 1 where all atoms share a mode's energy equally.", "known_error": "They weren't checked against measurements. In four cells of various glasses, VASP's wavenumbers agreed within about 5 cm⁻¹ (root mean square). So small a cell describes the lowest band poorly, and overstates a localised mode's participation ratio.", "columns": ["per cent of the modes", "their mean diffusivity in mm²/s", "per cent of the conductivity at 300 K", "their mean participation ratio at Γ", "per cent of the infrared intensity at Γ, by the Born charges of every cell"], "by_wavenumber_per_cm": {"0 to 100": [7.9, 0.52, 14.2, 0.17, 1.0], "100 to 200": [15.2, 0.477, 24.3, 0.43, 4.7], "200 to 300": [17.7, 0.411, 22.7, 0.46, 13.8], "300 to 400": [14.9, 0.353, 14.8, 0.44, 18.6], "400 to 500": [13.7, 0.303, 10.1, 0.4, 20.9], "500 to 600": [11.7, 0.283, 6.8, 0.36, 17.3], "600 to 700": [7.7, 0.26, 3.4, 0.3, 14.9], "700 to 800": [5.0, 0.307, 2.0, 0.28, 4.0], "800 to 900": [4.5, 0.33, 1.5, 0.22, 3.9], "900 to 1000": [1.6, 0.159, 0.2, 0.09, 0.9], "1000 to 1100": [0.1, 0.007, 0.0, 0.02, 0.0]}}, "dielectric_response": {"method": "Perturbation theory in r²SCAN+rVV10 by our DFT code, on a shifted 2×2×2 mesh, with the ions' part from the harmonic modes at Γ. One soft mode can dominate that part in a cell, so these are medians over every cell.", "known_error": "These weren't themselves checked against measurements. In 356 oxide cells both constants were a median 2% above those of a method in VASP, whose static constant erred by about 25% against measured oxides. That one was 1.6 to 1.8 times too high for five of nine films with much La or Zr, and only 0.4 to 0.6 of the four highest measured constants, those of Nb₂O₅, SrTa₂O₆, LaLuO₃ and a bismuth borate.", "electronic_dielectric_constant": 5.55, "static_dielectric_constant": 31.2, "mean_born_charges_e": {"O": -2.62, "Pb": 3.5, "Ti": 5.28, "W": 6.44}}, "run_times": ["r²SCAN+rVV10 relaxation, perturbation theory with a field and Allen–Feldman sums in our DFT code, 6 runs (98 to 102 atoms): 455 to 632 s each on 16 vCPUs (AMD EPYC)."]}